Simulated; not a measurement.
{"formula": "Rh4CuGa5", "space_group": "P4/mmm", "property": "relaxed structure and formation energy", "method": {"name": "r²SCAN", "program": "dft", "known_error": "On alloys and other crystals with few anions or none in our tests, it missed measured formation enthalpies by 0.05 eV per atom and volumes by 1.5% on average. Its competing phases and elements may have used any of our builds. Put on one zero, their energies agreed within 0.13 meV per atom in nine of ten, but about one magnetic run in fifty ended in another state."}, "notes": ["A learned potential took the relaxation's first steps, and DFT finished it. No distortion of lower symmetry was looked for, except any that an order of spins or orbitals brings, so the crystal may be unstable against one.", "The hull is built from a list of measured and predicted phases of these elements, in the same method. Most of those were relaxed by a learned potential and then loosely by DFT, which in a few left the potential's cell as it was.", "In our tests the cohesive energies of 22 transition metals missed by 0.4 eV per atom on average, and a compound carries its elements' errors in proportion.", "The states at the Fermi level are averaged over about 0.1 eV.", "A label such as Rh1 counts that element's sites, in the structure's order.", "The formation energy is relative to fcc Rh, fcc Cu and α-Ga.", "Our list of phases has no other structure of this formula, so none was compared."], "values": {"formation_energy_eV_per_atom": -0.58, "energy_above_hull_meV_per_atom": 40, "cohesive_energy_eV_per_atom": 4.56, "band_gap_eV": 0.0, "states_at_fermi_level_per_eV_per_atom": 0.26, "unenhanced_sommerfeld_coefficient_mJ_per_K2_per_mol_of_atoms": 0.61, "density_g_per_cm3": 10.16, "volume_Å3_per_atom": 13.47, "magnetic_order": "none", "dimensions_of_bonding": 3, "is_polar": false, "nearest_neighbours_Å": {"Cu–Ga": 2.57, "Rh–Ga": 2.6}, "neighbours": {"Rh1": "8 Ga at 2.60 Å, 1 Cu at 2.96 Å and 5 Rh (4 at 3.00 and 1 at 3.03 Å)", "Rh2": "8 Ga (4 at 2.60 and 4 at 2.61 Å) and 6 Rh (4 at 3.00, 1 at 3.01 and 1 at 3.03 Å)", "Cu": "8 Ga at 2.57 Å, 2 Rh at 2.96 Å and 4 Cu at 3.00 Å", "Ga1": "8 Rh at 2.60 Å and 6 Ga (4 at 3.00 and 2 at 3.03 Å)", "Ga2": "4 Cu at 2.57 Å, 4 Rh at 2.60 Å and 6 Ga (1 at 2.89, 4 at 3.00 and 1 at 3.02 Å)", "Ga3": "8 Rh (4 at 2.60 and 4 at 2.61 Å) and 6 Ga (4 at 3.00, 1 at 3.02 and 1 at 3.03 Å)"}, "lowest_mixture_of_other_formulas": [{"formula": "RhGa", "space_group": "Pm-3m", "share_of_atoms": 0.6, "formation_energy_eV_per_atom": -0.727, "structure_is_from": "the Materials Project"}, {"formula": "Rh3Ga5", "space_group": "P-1", "share_of_atoms": 0.267, "formation_energy_eV_per_atom": -0.633, "structure_is_from": "the Materials Project"}, {"formula": "Cu3Ga", "space_group": "P6_3/mmc", "share_of_atoms": 0.133, "formation_energy_eV_per_atom": -0.105, "structure_is_from": "the Materials Project"}], "energy_above_that_mixture_meV_per_atom": 40}, "structure": {"cell": {"a": 2.998, "c": 14.982}, "sites": [["Rh", "2g", 0, 0, 0.1975], ["Rh", "2g", 0, 0, 0.3997], ["Cu", "1a", 0, 0, 0], ["Ga", "1d", 0.5, 0.5, 0.5], ["Ga", "2h", 0.5, 0.5, 0.0965], ["Ga", "2h", 0.5, 0.5, 0.2979]], "relaxed_in": "r²SCAN", "before_relaxation": {"source": "a calculated one from the Alexandria database", "space_group": "P4/mmm", "cell": {"a": 3.035, "c": 15.235}, "sites": [["Rh", "2g", 0, 0, 0.1981], ["Rh", "2g", 0, 0, 0.4], ["Cu", "1a", 0, 0, 0], ["Ga", "1d", 0.5, 0.5, 0.5], ["Ga", "2h", 0.5, 0.5, 0.0973], ["Ga", "2h", 0.5, 0.5, 0.2982]]}}, "notes_on_the_results": {"notes": ["No lower state came from starting with parallel or opposed spins.", "Its electrons could fill whole bands, but these overlap the next by at least 1.07 eV."]}, "run_times": {"relaxation_and_ground_state": ["The learned potential PET-MAD, first guess at the structure, which DFT may not use (10 atoms): 15 s on 4 vCPUs (AMD EPYC).", "r²SCAN single point, 7 runs (10 atoms): from 10 s (64 k-points, spin-polarised) to 23 s (288 k-points, spin-polarised, light settings) on 4 vCPUs (AMD EPYC), summing to 1.9 min.", "r²SCAN single point, 5 runs (20 atoms, 144 k-points, spin-polarised, light settings): 8 to 17 s each on 16 vCPUs (AMD EPYC), summing to 63 s.", "r²SCAN relaxation (10 atoms, 288 k-points, 5 steps): 18 s on 4 vCPUs (AMD EPYC).", "r²SCAN relaxation (10 atoms, 676 k-points, 4 steps): 13 s on 16 vCPUs (AMD EPYC).", "r²SCAN single point with band energies (10 atoms, 324 k-points, bands at 169 k-points): 8 s on 16 vCPUs (AMD EPYC).", "Together these used 32 vCPU-minutes."]}}